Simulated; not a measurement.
{"formula": "C18H10Cl8CuF4N2S2", "space_group": "P-1", "property": "band gap and magnetic moments under pressure", "method": {"name": "r²SCAN+rVV10, from cells of slightly less and more volume with the shape and atoms relaxed, at 0 K", "program": "dft", "known_error": "In our tests of r²SCAN on nine mostly stiff crystals without moments, the gap's dE/d ln V was on average 1.0 eV from the measured one and its dE/dP 7 meV per GPa, though a soft crystal's error per GPa can be many times that, and those tests say nothing of a magnet's slopes."}, "notes": ["Its molecules, chains or layers are only weakly bound to one another, so the modulus, and any slope per GPa, is rough.", "The remaining notes are on the crystal's structure and ground state.", "r²SCAN binds monovalent Cu in halides too weakly against divalent Cu and the metal, by 0.3 to 0.5 eV for each Cu atom in our tests against measurement. So it makes the real CuCl, CuBr and CuI unstable, and halides with less Cu too stable.", "Without a U, the gap in r²SCAN+rVV10 of a compound with moments on an open d shell can be several times too narrow.", "r²SCAN+rVV10 can choose the wrong magnetic order, or give one to a crystal that really has none."], "caution": "Some of these results are doubtful; see the notes after them.", "values": {"gap_slope_with_pressure_meV_per_GPa": -13.4, "gap_slope_with_log_volume_eV": 0.17, "least_direct_gap_slope_with_log_volume_eV": 0.0, "log_moment_slope_with_log_volume": null, "hydrostatic_bulk_modulus_GPa": 12.3}, "structure": {"cell": {"a": 7.287, "b": 8.85, "c": 10.854, "alpha": 101.07, "beta": 107.68, "gamma": 102.72}, "sites": [["N", "2i", 0.0659, 0.7957, 0.9539], ["H", "2i", 0.1622, 0.5871, 0.2374], ["H", "2i", 0.1344, 0.9474, 0.6443], ["H", "2i", 0.1859, 0.3965, 0.86], ["H", "2i", 0.3672, 0.8992, 0.0727], ["H", "2i", 0.4589, 0.6477, 0.0202], ["Cu", "1a", 0, 0, 0], ["C", "2i", 0.0412, 0.4823, 0.1684], ["C", "2i", 0.0795, 0.3363, 0.1317], ["C", "2i", 0.1536, 0.5098, 0.8861], ["C", "2i", 0.2043, 0.8739, 0.5925], ["C", "2i", 0.2547, 0.788, 1.0064], ["C", "2i", 0.3041, 0.647, 0.9756], ["C", "2i", 0.3603, 0.3491, 0.4546], ["C", "2i", 0.4112, 0.4205, 0.3609], ["C", "2i", 0.4476, 0.4272, 0.5912], ["S", "2i", 0.3236, 0.3117, 0.1894], ["Cl", "2i", 0.089, 0.8422, 0.4169], ["Cl", "2i", 0.166, 0.1001, 0.8736], ["Cl", "2i", 0.1654, 0.6882, 0.6344], ["Cl", "2i", 0.4643, 0.9772, 0.6491], ["F", "2i", 0.228, 0.2034, 0.4139], ["F", "2i", 0.3933, 0.3546, 0.6768]], "relaxed_in": "r²SCAN+rVV10", "starting_structure": "a measured one from the Crystallography Open Database"}, "ground_state": {"method": "r²SCAN+rVV10", "program": "dft", "energy_above_hull_meV_per_atom": 282, "band_gap_eV": 1.42, "magnetic_order": "ferromagnetic", "kind_of_order_is_decided_in_this_method": false}, "notes_on_the_results": {"notes": ["With 2% less and more volume (steps of 0.02 in ln V), and the shape and atoms relaxed, in the same magnetic order, the pressure changes by +0.27 and −0.22 GPa, which is a bulk modulus of 12.3 GPa. Each 1% of volume changes a by 0.47%, b by 0.36% and c by 0.32%, and the angles too.", "The r²SCAN+rVV10 gap changes by −3 meV when squeezed and by +3 meV when stretched, so dE/d ln V is 0.17 eV and dE/dP is −13.4 meV per GPa.", "The least direct gap changes by +1 meV when squeezed and by +1 meV when stretched, so its dE/d ln V is 0.00 eV and its dE/dP is 0.1 meV per GPa. The two sides differ, so that slope is rough.", "The moments are too weak for a slope, at 0.027 μB per atom. From the squeezed cell to the stretched one, the integral of the spin density's size is 0.027, 0.027 and 0.027 μB per atom.", "A slope of under 1 eV in the volume is within the method's error, so even its sign is unsure.", "The remaining notes are on the crystal's structure and ground state.", "Its volume ends 6% smaller than in the measured structure from which it began. The calculation leaves out thermal and zero-point expansion.", "The magnetic order is undecided, since the lowest states are too close to rank with confidence. The spins lie 7.3 Å or more apart and hardly couple, so they would be paramagnetic at all but the lowest temperatures.", "The gap depends on the order: in r²SCAN+rVV10 and on the same k-points, another state, with opposed spins and no net moment, has a gap that is 0.08 eV wider."]}, "run_times": {"this_property": ["r²SCAN+rVV10 relaxation in a fixed cell, 11 runs (45 atoms, 72 k-points, spin-polarised): from 69 s (1 step) to 3.1 min (9 steps) on 16 vCPUs (AMD EPYC), summing to 24 min.", "r²SCAN+rVV10 single point with band energies, 3 runs (45 atoms, 72 k-points, bands at 65 k-points, spin-polarised): 53 to 68 s each on 16 vCPUs (AMD EPYC), summing to 3.1 min.", "Together these used 7.3 vCPU-hours."]}}